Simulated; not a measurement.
{"formula": "Sr3AgSbO6", "space_group": "R-3c", "property": "Seebeck coefficient against doping and temperature", "of": {"carriers": "holes"}, "method": {"name": "Boltzmann equation at a constant relaxation time, on HSE06's bands with spin–orbit coupling, as our own script fitted them to its levels and r²SCAN's", "program": "The DFT code and BoltzTraP2 26.3.1", "known_error": "In our only tests with gaps over 1 eV in r²SCAN, on three oxides and TiCoSb, whose gaps reach 2.2 eV, it fell short of all 14 measured coefficients, typically by a third."}, "notes": ["BoltzTraP2 interpolated the bands from 124 k-points that symmetry leaves distinct, and misses further points near the edges by about 1 meV.", "Each mass is that of one parabolic band with as many holes and the same conductivity or Seebeck coefficient.", "The values without an axis are for grains of all orientations side by side.", "While one sign of carrier conducts, the coefficient depends on how the relaxation time changes with energy, and not on its length. The second set of values has scattering in proportion to the density of states, which in doped crystals missed measurements by more, nearly always falling short, and sometimes had the wrong sign.", "Doping only moves the Fermi level in the static crystal's bands, which is crude at 10²¹ per cm³. Phonon drag and polarons are left out, and whether the crystal can be so doped or so heated isn't calculated.", "The remaining notes are on the crystal's structure and ground state.", "r²SCAN puts Cu's and Ag's filled d levels too high, so such a compound's gap is typically 0.8 to 1.5 eV too narrow, and can close."], "caution": "Some of these results are doubtful; see the notes after them.", "values": {"net_doping_per_cm3": [1e+18, 1e+19, 1e+20, 1e+21], "seebeck_coefficient_microvolt_per_K": {"300 K": [745, 547, 349, 157], "600 K": [798, 600, 402, 202], "900 K": [825, 627, 428, 229]}, "seebeck_coefficient_with_scattering_by_density_of_states_microvolt_per_K": {"300 K": [697, 499, 304, 122], "600 K": [769, 570, 372, 176], "900 K": [806, 608, 409, 211]}, "seebeck_coefficient_by_axis_microvolt_per_K": {"a": {"300 K": [740, 542, 344, 156], "600 K": [797, 598, 400, 201], "900 K": [819, 621, 422, 222]}, "c": {"300 K": [748, 550, 352, 158], "600 K": [799, 601, 402, 203], "900 K": [828, 630, 432, 232]}}, "conductivity_over_relaxation_time_1e18_per_ohm_m_s": {"300 K": [0.0066, 0.066, 0.66, 6.1], "600 K": [0.0048, 0.048, 0.48, 4.5], "900 K": [0.0036, 0.036, 0.36, 3.3]}, "conductivity_over_relaxation_time_by_axis_1e18_per_ohm_m_s": {"a": {"300 K": [0.0037, 0.037, 0.36, 3.3], "600 K": [0.0026, 0.026, 0.26, 2.4], "900 K": [0.0019, 0.019, 0.19, 1.8]}, "c": {"300 K": [0.012, 0.12, 1.2, 12], "600 K": [0.0092, 0.092, 0.92, 8.5], "900 K": [0.0069, 0.069, 0.69, 6.4]}}, "fermi_level_below_the_valence_band_top_eV": {"300 K": [-0.16, -0.1, -0.04, 0.03], "600 K": [-0.38, -0.26, -0.14, -0.01], "900 K": [-0.62, -0.44, -0.26, -0.07]}, "conductivity_mass_in_electron_masses": {"300 K": [4.3, 4.3, 4.3, 4.6], "600 K": [5.8, 5.8, 5.9, 6.3], "900 K": [7.9, 7.9, 7.9, 8.4]}, "seebeck_mass_in_electron_masses": {"300 K": [7.0, 7.0, 7.0, 6.5], "600 K": [5.3, 5.3, 5.3, 4.9], "900 K": [4.3, 4.3, 4.3, 4.1]}, "highest_power_factor_over_relaxation_time_1e10_W_per_m_K2_s": {"300 K": 15, "600 K": 18, "900 K": 17}, "doping_at_that_power_factor_per_cm3": {"300 K": 8e+20, "600 K": 1e+21, "900 K": 1e+21}, "seebeck_coefficient_at_that_power_factor_microvolt_per_K": {"300 K": 172, "600 K": 202, "900 K": 229}, "gap_of_these_bands_eV": 3.46}, "structure": {"cell": {"a": 9.722, "c": 11.971}, "sites": [["Ag", "6a", 0, 0, 0.25], ["Sr", "18e", 0.348, 0, 0.25], ["Sb", "6b", 0, 0, 0], ["O", "36f", 0.0246, 0.1811, 0.4048]], "relaxed_in": "r²SCAN", "starting_structure": "a guess, made by putting other elements into another crystal's structure, and relaxing or resizing it with learned potentials"}, "ground_state": {"method": "r²SCAN", "program": "dft", "energy_above_hull_meV_per_atom": 0, "magnetic_order": "none"}, "notes_on_the_results": {"notes": ["The bands are r²SCAN's, corrected by a fit to HSE06's own levels at 36 k-points. Near the edges the fit misses a point that is left out of it by about 2 meV, on average.", "The bands have a gap of 3.46 eV, against a gap of 2.42 eV in r²SCAN with spin–orbit coupling.", "Within 0.3 eV of their top, the valence bands have maxima at a point near k = (0, 0, 0.85) (2 valleys), at a point near k = (0, 0, 0.85) (2 valleys, 0.07 eV lower) and at a point near k = (0.02, 0.35, 0.42) (one valley, 0.24 eV lower). Here k is in the reciprocal axes of the conventional cell. Valleys with a barrier of under 15 meV between them count as one.", "The highest power factor is sought among the dopings of 10¹⁷ to 10²¹ per cm³ that give the coefficient the carriers' own sign, and leave the Fermi level within 0.5 eV of the gap. At 600 and 900 K it is still rising at one of those limits."]}, "run_times": {"this_property": ["r²SCAN+SOC single point with band energies, 6 runs (22 atoms, 32 k-points): from 18 s (bands at 6 k-points) to 47 s (bands at 50 k-points) on 16 vCPUs (Intel Xeon), summing to 2.7 min.", "Gaussian-process model of a hybrid's correction to the bands, 3 runs: 1 to 2 s each on 4 vCPUs (Intel Xeon), summing to 5 s.", "HSE06+SOC single point with band energies, 5 runs (22 atoms, 3×3×3 k-mesh, bands at 6 k-points, light settings): 2.3 to 3.3 min each on 32 vCPUs (Intel Xeon), summing to 13 min.", "BoltzTraP2, band interpolation and Boltzmann transport (22 atoms, 11 bands, 124 irreducible k-points): 5 s on 4 vCPUs (Intel Xeon).", "BoltzTraP2, band interpolation and search for valleys (22 atoms, 11 bands, 124 irreducible k-points): 2 s on 4 vCPUs (Intel Xeon).", "Together these used 7.8 vCPU-hours."]}}